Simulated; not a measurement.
{"formula": "P4S7", "space_group": "P2_1/c", "property": "orbital make-up of the electronic states", "method": {"name": "r²SCAN+rVV10, with Löwdin's projections of the states", "program": "our DFT code", "known_error": "In our tests on 61 crystals, our DFT code and VASP agreed within 0.05 eV on a centre and 1 point on a share nine times in ten, but another choice of orbitals often changes a share by 10 to 60% of itself, and typically moves a centre by 0.1 eV, or by 0.3 for an early metal's d and 0.7 for a metal's p."}, "notes": ["Our DFT code projects the states on free atoms' orbitals, made orthogonal by Löwdin's method, and our own script averages over energy, so counts and shares are approximate.", "A shell's centre is the mean energy of the middle 80% of its filled states, over all its element's atoms, and its marks are the means around their 10% and 90% points. Its count includes its share of the bonds, so a formally empty shell has one too.", "Energies are from the valence-band top, and states are counted down to −17 eV. A shell may have gaps between its marks, so its centre is a mean and needn't be a level. Weight in a distant band can pull a mark far out, and the centre too.", "The shares of the highest filled and the lowest empty state are means over any states that are degenerate with them. Those within 0.3 eV can differ, since a flatter band nearby can outweigh that state.", "The rest of the states lies in shells that aren't named, such as most elements' outer s, or in no orbital, as between the atoms.", "The remaining notes are on the crystal's structure and ground state.", "In a crystal of molecules, the gap in r²SCAN+rVV10 was typically 35 to 45% narrower than by G₀W₀ in our tests."], "values": {"filled_shells": {"P 3p": {"electrons_per_atom": 2.9, "centre_eV": null, "lower_mark_eV": null, "upper_mark_eV": -1.2}, "S 3p": {"electrons_per_atom": 4.4, "centre_eV": -2.65, "lower_mark_eV": -7.2, "upper_mark_eV": -0.5}}, "shares_within_0.3_eV_of_the_valence_band_top_percent": {"S 3p": 78, "P 3p": 14, "the rest": 8}, "shares_within_0.3_eV_of_the_conduction_band_bottom_percent": {"S 3p": 44, "P 3p": 28, "the rest": 28}, "shares_of_the_highest_filled_state_percent": {"S 3p": 77, "P 3p": 15, "the rest": 8}, "shares_of_the_lowest_empty_state_percent": {"S 3p": 40, "P 3p": 34, "the rest": 26}}, "structure": {"cell": {"a": 6.774, "b": 17.381, "c": 10.914, "beta": 125.59}, "sites": [["P", "4e", 0.0001, 0.0396, 0.2282], ["P", "4e", 0.1172, 0.2081, 0.1456], ["P", "4e", 0.4176, 0.1675, 0.5051], ["P", "4e", 0.432, 0.1196, 0.2193], ["S", "4e", 0.1752, 0.6342, 0.4147], ["S", "4e", 0.1755, 0.0758, 0.4552], ["S", "4e", 0.214, 0.044, 0.8081], ["S", "4e", 0.2248, 0.2424, 0.854], ["S", "4e", 0.2657, 0.012, 0.1943], ["S", "4e", 0.3371, 0.6361, 0.0438], ["S", "4e", 0.4201, 0.6948, 0.7855]], "relaxed_in": "r²SCAN+rVV10", "starting_structure": "a calculated one from the Materials Project"}, "ground_state": {"method": "r²SCAN+rVV10", "program": "our DFT code", "energy_above_hull_meV_per_atom": 0, "magnetic_order": "none"}, "notes_on_the_results": {"notes": ["Part of P 3p lies far down, among the s bands, which pull its lower mark down to −13.5 eV, and can pull its centre too, which comes out at −5.67 eV, so neither is given as a value."]}, "run_times": {"this_property": ["Our DFT code, r²SCAN+rVV10 single point with density of states (44 atoms, 36 k-points, 224-point k-mesh for the density of states): 7.7 min on 16 vCPUs (Intel Xeon)."]}}